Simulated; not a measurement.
{"formula": "K2Rh2SnO6", "space_group": "C2/m", "property": "relaxed structure and formation energy", "method": {"name": "r²SCAN", "program": "dft", "known_error": "On oxides and halides in our tests, it missed measured formation enthalpies by 0.07 eV per atom and volumes by 1% on average. Its competing phases and elements may have used any of our builds. Put on one zero, their energies agreed within 0.13 meV per atom in nine of ten, but about one magnetic run in fifty ended in another state."}, "notes": ["A learned potential took the relaxation's first steps, and DFT finished it. No distortion of lower symmetry was looked for, except any that an order of spins or orbitals brings, so the crystal may be unstable against one.", "The values with spin–orbit coupling rest on a further run, with no atom moved. All the others leave it out.", "The hull is built from a list of measured and predicted phases of these elements, in the same method. Most of those were relaxed by a learned potential and then loosely by DFT, which in a few left the potential's cell as it was.", "In our tests the cohesive energies of 22 transition metals missed by 0.4 eV per atom on average, and a compound carries its elements' errors in proportion.", "A label such as O1 counts that element's sites, in the structure's order.", "The formation energy is relative to bcc K, fcc Rh, grey Sn and O₂ molecules.", "Our list of phases has no other structure of this formula, so none was compared.", "In our tests on compounds of Rh, Ir, Pd, Pt or Au with oxygen or a halogen, the gap in r²SCAN was typically 30 to 50% narrower than HSE06's, which may itself be too wide."], "values": {"formation_energy_eV_per_atom": -1.478, "energy_above_hull_meV_per_atom": 0, "cohesive_energy_eV_per_atom": 4.47, "band_gap_eV": 2.14, "gap_is_direct": false, "least_direct_gap_eV": 2.22, "density_g_per_cm3": 5.35, "volume_Å3_per_atom": 14.08, "magnetic_order": "none", "formation_energy_with_spin_orbit_eV_per_atom": -1.478, "band_gap_with_spin_orbit_eV": 2.12, "least_direct_gap_with_spin_orbit_eV": 2.19, "dimensions_of_bonding": 3, "is_polar": false, "nearest_neighbours_Å": {"Rh–O": 2.07, "Sn–O": 2.09, "K–O": 2.64}, "neighbours": {"K": "6 O (2 at 2.64, 2 at 2.71 and 2 at 2.76 Å)", "Rh": "6 O (4 at 2.07 and 2 at 2.08 Å) [RhO₆ octahedron, angles 82 to 98°]", "Sn": "6 O (2 at 2.09 and 4 at 2.10 Å) [SnO₆ octahedron, angles 81 to 99°]", "O1": "2 Rh at 2.08 Å, 1 Sn at 2.09 Å and 2 K at 2.71 Å", "O2": "2 Rh at 2.07 Å, 1 Sn at 2.10 Å and 2 K at 2.64 and 2.76 Å"}, "shortest_distances_of_other_pairs_Å": {"K–K": 3.08, "Rh–Sn": 3.12, "Rh–Rh": 3.13, "K–Rh": 3.49, "K–Sn": 3.58}, "lowest_mixture_of_other_formulas": [{"formula": "K2Rh3O6", "space_group": "C2/m", "share_of_atoms": 0.5, "formation_energy_eV_per_atom": -1.238, "structure_is_from": "Alexandria"}, {"formula": "K2Sn3O7", "space_group": "Pnma", "share_of_atoms": 0.364, "formation_energy_eV_per_atom": -1.886, "structure_is_from": "the Materials Project"}, {"formula": "KRhO2", "space_group": "R-3m", "share_of_atoms": 0.121, "formation_energy_eV_per_atom": -1.278, "structure_is_by_analogy": true}, {"formula": "Rh", "share_of_atoms": 0.015}], "energy_above_that_mixture_meV_per_atom": -18}, "structure": {"cell": {"a": 5.402, "b": 9.442, "c": 6.389, "beta": 108.06}, "sites": [["K", "4g", 0, 0.1711, 0], ["Rh", "4h", 0, 0.3336, 0.5], ["Sn", "2c", 0, 0, 0.5], ["O", "4i", 0.275, 0, 0.3301], ["O", "8j", 0.2285, 0.169, 0.6689]], "relaxed_in": "r²SCAN", "before_relaxation": {"source": "a calculated one from the Alexandria database", "space_group": "C2/m", "cell": {"a": 5.492, "b": 9.601, "c": 6.462, "beta": 108.16}, "sites": [["K", "4g", 0, 0.1709, 0], ["Rh", "4h", 0, 0.3336, 0.5], ["Sn", "2c", 0, 0, 0.5], ["O", "4i", 0.2767, 0, 0.3304], ["O", "8j", 0.2292, 0.1702, 0.6685]]}}, "notes_on_the_results": {"notes": ["Through its 6 O, Rh shares edges with 3 Rh and 3 Sn. Through its 6 O, Sn shares edges with 6 Rh. That count leaves out K.", "The relaxed crystal is itself among the listed phases, one from Alexandria.", "No moments survive from a start with parallel spins.", "The band gap is indirect, from the zone-boundary point k = (0.5, 0.5, 0) to a point near k = (0.28, 1, 0.25). The least direct gap lies at a point near k = (0.21, 1, 0.23). Here k is in the reciprocal axes of the conventional cell."]}, "run_times": {"relaxation_and_ground_state": ["The learned potential PET-MAD, first guess at the structure, which DFT may not use (11 atoms): 13 s on 4 vCPUs (AMD EPYC).", "r²SCAN single point, 3 runs (11 atoms): from 6 s (45 k-points) to 17 s (240 k-points) on 4 vCPUs, summing to 38 s.", "r²SCAN relaxation (11 atoms, 80 k-points, 5 steps): 14 s on 4 vCPUs (Intel Xeon).", "r²SCAN single point with band energies (11 atoms, 80 k-points, bands at 116 k-points): 4 s on 16 vCPUs (AMD EPYC).", "r²SCAN single point with band energies, 2 runs (11 atoms, 80 k-points): 9 s (bands at 17 k-points) and 11 s (bands at 34 k-points) on 4 vCPUs (Intel Xeon).", "r²SCAN+SOC single point with band energies (11 atoms, 45 k-points, bands at 14 k-points): 8 s on 16 vCPUs (AMD EPYC).", "Together these used 8.9 vCPU-minutes."]}}